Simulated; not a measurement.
{"formula": "RbYbFeSe3", "space_group": "Cmcm", "property": "orbital make-up of the electronic states", "method": {"name": "r²SCAN+rVV10, with Löwdin's projections of the states", "program": "our DFT code", "known_error": "In our tests on 61 crystals, our DFT code and VASP agreed within 0.05 eV on a centre and 1 point on a share nine times in ten, but another choice of orbitals often changes a share by 10 to 60% of itself, and typically moves a centre by 0.1 eV, or by 0.3 for an early metal's d and 0.7 for a metal's p."}, "notes": ["Our DFT code projects the states on free atoms' orbitals, made orthogonal by Löwdin's method, and our own script averages over energy, so counts and shares are approximate.", "A shell's centre is the mean energy of the middle 80% of its filled states, over all its element's atoms, and its marks are the means around their 10% and 90% points. Its count includes its share of the bonds, so a formally empty shell has one too.", "Energies are from the valence-band top, and states are counted down to −12 eV, or −17 for Rb 4p, Yb 5d and Se 4p. A shell may have gaps between its marks, so its centre is a mean and needn't be a level. Weight in a distant band can pull a mark far out, and the centre too.", "The shares of the highest filled and the lowest empty state are means over any states that are degenerate with them. Those within 0.3 eV can differ, since a flatter band nearby can outweigh that state.", "The rest of the states lies in shells that aren't named, such as most elements' outer s, or in no orbital, as between the atoms. Most metals' empty p shells aren't projected on, so their neighbours' counts and shares take in part of that weight.", "The d shell of Yb is wide enough to take in part of the neighbours' states, so its weight in the filled states can be too high.", "These states are calculated without spin–orbit coupling, which would split Rb 4p, Se 4p and Yb 4f, and could mix or swap the make-up of the band edges.", "The remaining notes are on the crystal's structure and ground state.", "r²SCAN binds trivalent Yb too weakly, by about 0.6 eV for each Yb atom beyond its usual error, and divalent YbCl₂ by 0.4, in our tests against measurement. It also puts Yb's filled 4f levels too high, which narrows the gap of a compound of divalent Yb or closes it.", "The ground state's band edges weren't searched for again with spin–orbit coupling, so its gap with that may be too wide. The ground state's two gaps alone don't show whether spin–orbit coupling has inverted the bands.", "r²SCAN's large moments can open a gap in a chalcogenide or pnictide of Fe, Co or Ni that is really a metal, as FeSe is, though a real gap may also be over twice as wide.", "r²SCAN+rVV10 can choose the wrong magnetic order, or give one to a crystal that really has none."], "caution": "The crystal's structure or ground state is in some doubt; see the notes after the results.", "structure": {"cell": {"a": 4.076, "b": 15.084, "c": 10.823}, "sites": [["Rb", "4c", 0, 0.26, 0.25], ["Yb", "4a", 0, 0, 0], ["Fe", "4c", 0, 0.5389, 0.25], ["Se", "4c", 0, 0.9446, 0.25], ["Se", "8f", 0, 0.3753, 0.5665]], "relaxed_in": "r²SCAN+rVV10", "starting_structure": "a calculated one from the Open Quantum Materials Database"}, "values": {"filled_shells": {"Rb 4p": {"electrons_per_atom": 6.0, "centre_eV": -11.46, "lower_mark_eV": -11.6, "upper_mark_eV": -11.4}, "Yb 5d": {"electrons_per_atom": 1.9, "centre_eV": null, "lower_mark_eV": null, "upper_mark_eV": -1.8}, "Yb 4f": {"electrons_per_atom": 13.6, "centre_eV": -0.53, "lower_mark_eV": -0.9, "upper_mark_eV": -0.2}, "Fe 3d": {"electrons_per_atom": 6.3, "centre_eV": -4.14, "lower_mark_eV": -5.2, "upper_mark_eV": -1.4}, "Se 4p": {"electrons_per_atom": 4.8, "centre_eV": -2.94, "lower_mark_eV": -4.8, "upper_mark_eV": -1.6}}, "shares_within_0.3_eV_of_the_valence_band_top_percent": {"Yb 4f": 88, "Fe 3d": 8, "Se 4p": 2, "Yb 5d": 1, "the rest": 1}, "shares_within_0.3_eV_of_the_conduction_band_bottom_percent": {"Fe 3d": 57, "Yb 4f": 18, "Se 4p": 17, "Yb 5d": 5, "the rest": 3}, "shares_of_the_highest_filled_state_percent": {"Yb 4f": 87, "Fe 3d": 9, "Se 4p": 3, "Yb 5d": 1, "the rest": 1}, "shares_of_the_lowest_empty_state_percent": {"Yb 4f": 44, "Fe 3d": 41, "Se 4p": 10, "Yb 5d": 4, "the rest": 2}}, "ground_state": {"method": "r²SCAN+rVV10", "program": "our DFT code", "energy_above_hull_meV_per_atom": 27, "magnetic_order": "antiferromagnetic"}, "notes_on_the_results": {"notes": ["Part of Yb 5d lies far down, among the s bands, which pull its lower mark down to −13.3 eV, and can pull its centre too, which comes out at −5.36 eV, so neither is given as a value.", "The highest energy at which Rb 4p holds most of the states is −11.32 eV, and the next band begins 5.70 eV above that.", "The remaining notes are on the crystal's structure and ground state.", "In its magnetic order, a distortion shifts atoms by up to 0.02 Å, which is averaged out in the structure that is given."]}, "run_times": {"this_property": ["Our DFT code, r²SCAN+rVV10 single point with density of states (24 atoms, 48 k-points, 280-point k-mesh for the density of states, spin-polarised): 11 min on 16 vCPUs (Intel Xeon)."]}}